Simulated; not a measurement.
{"formula": "Y6CdSi2S14", "space_group": "P3", "property": "electric field gradients and quadrupole couplings", "method": {"name": "r²SCAN", "program": "dft", "known_error": "In our tests on 74 crystals, 83 quadrupole couplings of various elements lay typically 10% from the measured ones, and within 25% four times in five, though small ones can be far off."}, "notes": ["The gradients are for atoms at rest. Vzz is the tensor's principal value of largest size. A coupling is the size of eQVzz/h, for the isotope's tabulated quadrupole moment Q (Stone, IAEA, INDC(NDS)-0833, 2021). A site's number counts its element's sites in the structure's order.", "The remaining notes are on the crystal's structure and ground state.", "The gap in r²SCAN is typically 20 to 30% too narrow, by our tests."], "caution": "Some of these results are doubtful; see the notes after them.", "structure": {"cell": {"a": 9.933, "c": 5.661}, "sites": [["Y", "3d", 0.1288, 0.3591, 0], ["Y", "3d", 0.3587, 0.23, 0.4947], ["Cd", "1a", 0, 0, 0.7685], ["Si", "1b", "1/3", "2/3", 0.4118], ["Si", "1c", "2/3", "1/3", 0.9045], ["S", "1b", "1/3", "2/3", 0.7819], ["S", "1c", "2/3", "1/3", 0.2754], ["S", "3d", 0.0954, 0.2593, 0.5288], ["S", "3d", 0.1084, 0.5855, 0.2614], ["S", "3d", 0.2585, 0.1653, 0.0225], ["S", "3d", 0.5226, 0.1081, 0.7561]], "relaxed_in": "r²SCAN", "starting_structure": "a guess, made by putting other elements into another crystal's structure, and relaxing or resizing it with learned potentials"}, "values": {"sites": {"Y1": {"Vzz_1e21_V_per_m2": -5.08, "asymmetry": 0.68}, "Y2": {"Vzz_1e21_V_per_m2": -5.23, "asymmetry": 0.65}, "Cd": {"Vzz_1e21_V_per_m2": 0.45, "asymmetry": 0.0}, "Si1": {"Vzz_1e21_V_per_m2": -1.16, "asymmetry": 0.0}, "Si2": {"Vzz_1e21_V_per_m2": -0.91, "asymmetry": 0.0}, "S1": {"Vzz_1e21_V_per_m2": 9.49, "asymmetry": 0.0, "Vzz_axis": "along c (towards a neighbouring Si)", "isotope": "33S", "quadrupole_coupling_size_MHz": 15.9, "highest_NQR_line_MHz": 7.97}, "S2": {"Vzz_1e21_V_per_m2": 9.15, "asymmetry": 0.0, "Vzz_axis": "along c (towards a neighbouring Si)", "isotope": "33S", "quadrupole_coupling_size_MHz": 15.3, "highest_NQR_line_MHz": 7.67}, "S3": {"Vzz_1e21_V_per_m2": 2.96, "asymmetry": 0.88, "Vzz_axis": "at 26° to its shortest bond (to Cd)", "isotope": "33S", "quadrupole_coupling_size_MHz": 4.97, "highest_NQR_line_MHz": 2.79}, "S4": {"Vzz_1e21_V_per_m2": 9.76, "asymmetry": 0.17, "Vzz_axis": "towards a neighbouring Si", "isotope": "33S", "quadrupole_coupling_size_MHz": 16.4, "highest_NQR_line_MHz": 8.23}, "S5": {"Vzz_1e21_V_per_m2": 3.41, "asymmetry": 0.9, "Vzz_axis": "at 28° to its shortest bond (to Cd)", "isotope": "33S", "quadrupole_coupling_size_MHz": 5.72, "highest_NQR_line_MHz": 3.23}, "S6": {"Vzz_1e21_V_per_m2": 9.75, "asymmetry": 0.12, "Vzz_axis": "towards a neighbouring Si", "isotope": "33S", "quadrupole_coupling_size_MHz": 16.4, "highest_NQR_line_MHz": 8.2}}}, "ground_state": {"method": "r²SCAN", "program": "dft", "energy_above_hull_meV_per_atom": 10, "magnetic_order": "none"}, "notes_on_the_results": {"notes": ["By Löwdin's projections, S1's p orbital along the axis of Vzz holds 1.37 electrons, and the two across it 1.69 each on average; S4's p orbital along the axis of Vzz holds 1.38 electrons, and the two across it 1.66 each on average; S6's p orbital along the axis of Vzz holds 1.38 electrons, and the two across it 1.66 each on average. These counts move charge from anions to cations, so they compare only between sites with like neighbours, and to about 0.03 electron. In our tests such counts followed large changes of a gradient, but not always those of about 10%.", "Where the asymmetry is near 1, Vzz's sign and axis say little."]}, "run_times": {"this_property": ["r²SCAN single point with electric field gradients (23 atoms, 112 k-points): 8 s on 16 vCPUs (AMD EPYC).", "r²SCAN single point (23 atoms, 112 k-points): 27 s on 16 vCPUs (Intel Xeon).", "Together these used 9.3 vCPU-minutes."]}}